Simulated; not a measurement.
{"formula": "TiRhCu", "space_group": "C2/c", "property": "orbital make-up of the electronic states", "method": {"name": "r²SCAN, with Löwdin's projections of the states", "program": "our DFT code", "known_error": "In our tests on 61 crystals, our DFT code and VASP agreed within 0.05 eV on a centre and 1 point on a share nine times in ten, but another choice of orbitals often changes a share by 10 to 60% of itself, and typically moves a centre by 0.1 eV, or by 0.3 for an early metal's d and 0.7 for a metal's p."}, "notes": ["Our DFT code projects the states on free atoms' orbitals, made orthogonal by Löwdin's method, and our own script averages over energy, so counts and shares are approximate.", "A shell's centre is the mean energy of the middle 80% of its filled states, over all its element's atoms, and its marks are the means around their 10% and 90% points. Its count includes its share of the bonds, so a formally empty shell has one too.", "Energies are from the Fermi level, and states are counted down to −12 eV, or −17 for Ti 3d. A shell may have gaps between its marks, so its centre is a mean and needn't be a level. Weight in a distant band can pull a mark far out, and the centre too.", "Densities of states are of both spins, and are converged to about 5%, except beside narrow peaks and in dips. Those at the Fermi level are averaged over about 0.1 eV, so beside a steep edge they take in its tail.", "The rest of the states lies in shells that aren't named, such as most elements' outer s, or in no orbital, as between the atoms. Most metals' empty p shells aren't projected on, so their neighbours' counts and shares take in part of that weight."], "values": {"filled_shells": {"Ti 3d": {"electrons_per_atom": 2.8, "centre_eV": -2.36, "lower_mark_eV": -4.6, "upper_mark_eV": -0.3}, "Rh 4d": {"electrons_per_atom": 8.3, "centre_eV": -2.99, "lower_mark_eV": -4.7, "upper_mark_eV": -1.3}, "Cu 3d": {"electrons_per_atom": 9.7, "centre_eV": -3.16, "lower_mark_eV": -4.3, "upper_mark_eV": -1.8}}, "states_at_the_fermi_level_per_eV_per_atom": 0.43, "mean_states_per_eV_per_atom_in_ranges_from_the_fermi_level": {"−1.5 to 0 eV": 0.67, "−0.3 to 0 eV": 0.53, "0 to 0.3 eV": 0.39, "0 to 1.5 eV": 0.7}, "shares_at_the_fermi_level_percent": {"Ti 3d": 51, "Rh 4d": 14, "Cu 3d": 5, "the rest": 29}, "states_at_the_fermi_level_per_eV_per_atom_of_its_element": {"Ti 3d": 0.66, "Rh 4d": 0.18, "Cu 3d": 0.069}}, "structure": {"cell": {"a": 4.725, "b": 7.876, "c": 4.786, "beta": 111.24}, "sites": [["Ti", "4e", 0, 0.117, 0.25], ["Rh", "4e", 0, 0.7855, 0.25], ["Cu", "4e", 0, 0.4489, 0.25]], "relaxed_in": "r²SCAN", "starting_structure": "a calculated one from the Alexandria database"}, "ground_state": {"method": "r²SCAN", "program": "our DFT code", "energy_above_hull_meV_per_atom": 44, "magnetic_order": "none"}, "notes_on_the_results": {"notes": ["Within 1.5 eV of the Fermi level the density of states, per eV and atom and averaged over about 0.1 eV, is highest (1.51) at the lower end of that range. Within 1.5 eV of the Fermi level it is lowest (0.38) at +0.15 eV."]}, "run_times": {"this_property": ["Our DFT code, r²SCAN single point with density of states (6 atoms, 648 k-points, 4,335-point k-mesh for the density of states): 56 s on 16 vCPUs (Intel Xeon)."]}}